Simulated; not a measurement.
{"formula": "TiTa5Ir2", "space_group": "P-4m2", "property": "electron–phonon coupling and superconductivity", "method": {"name": "Harmonic phonons and their coupling to the electrons by linear response in r²SCAN, without spin–orbit coupling, and then the isotropic Eliashberg equations, with an assumed μ* of 0.13, the conventional value (arXiv:cond-mat/9604124), which we take at the phonons' root mean square energy", "program": "dft", "known_error": "In our tests on 39 superconductors it gave 0.3 to 5.5 times the measured transition temperature, and typically 1.3 times, on 20 its λ was typically 1.5 times the value inferred from experiment, and a few metals that hardly superconduct, or don't, got transitions of up to 12 K."}, "notes": ["The mesh of phonons stands for a supercell 15 Å wide. The electrons' smearing of 0.4 eV, with which the phonons were calculated, can hide a weak charge-density wave. For the sums over the Fermi surface, the phonons and their coupling were interpolated onto a much denser mesh.", "Spin–orbit coupling is left out, which may matter with Ta and Ir.", "A transition temperature of zero means that none was found down to 0.1 K.", "Our own script gets the gap at 0 K, which is Δ and not 2Δ, from the isotropic transition by Mitrović's fit, the coherence length from that gap, and the penetration depth from λ and the plasma energy, as means over directions for a crystal without defects."], "caution": "Some of these results are doubtful; see the notes after them.", "structure": {"cell": {"a": 5.128, "c": 5.084}, "sites": [["Ti", "1a", 0, 0, 0], ["Ta", "1d", 0, 0, 0.5], ["Ta", "4k", 0.2501, 0.5, 0.2471], ["Ir", "2g", 0, 0.5, 0.749]], "relaxed_in": "r²SCAN", "starting_structure": "a calculated one from the Open Quantum Materials Database"}, "values": {"electron_phonon_coupling_lambda": 0.35, "lambda_by_the_element_that_moves": {"Ti": 0.05, "Ta": 0.22, "Ir": 0.09}, "three_lowest_branches_share_of_lambda_percent": 12, "most_strongly_coupled_share_of_the_zone_that_gives_half_of_lambda_percent": 43, "superconducting_temperature_K": 0.11, "superconducting_temperature_at_other_mu_star_K": {"0.10": 0.36, "0.16": 0}, "superconducting_temperature_anisotropic_K": 0.15, "superconducting_temperature_by_mcmillans_formula_K": 0.13, "superconducting_temperature_by_allen_and_dynes_formula_K": 0.13, "superconducting_gap_meV": 0.017, "london_penetration_depth_nm": 59, "coherence_length_nm": 3800, "sommerfeld_coefficient_with_phonon_enhancement_mJ_per_K2_per_mol_of_formula_units": 14, "states_of_both_spins_at_fermi_level_per_eV_per_atom": 0.55, "plasma_energy_eV": 3.9, "root_mean_square_fermi_speed_1e6_m_per_s": 0.42, "coupling_weighted_logarithmic_mean_phonon_energy_meV": 18, "coupling_weighted_root_mean_square_phonon_energy_meV": 20, "lambda_times_mean_square_phonon_energy_meV2": 150, "phonon_energy_below_which_half_of_lambda_lies_meV": 17, "highest_phonon_energy_meV": 43}, "ground_state": {"method": "r²SCAN", "program": "dft", "energy_above_hull_meV_per_atom": 0, "magnetic_order": "none"}, "notes_on_the_results": {"notes": ["The density of states is averaged over much less than 0.1 eV, and a mean over that range differs from it.", "The anisotropic transition temperature is from equations that let the gap vary over the Fermi surface, and follow the density of states away from the Fermi level. At a quarter of that temperature, the middle 90% of the states at the Fermi level have gaps of 0.017 to 0.028 meV, a spread of 53% of their mean. With a transition under 1 K, that spread is unsure, and isn't among the values.", "With an eighth of the points on the mesh for the Fermi surface, λ comes out within 1%, and the transition within 0.1 K. The density of states on the mesh for the Fermi surface is 8% above the converged one, so λ is probably about as much too high. The figure that is given for the states at the Fermi level is the converged one, and not the mesh's. There were 2 runs, in which the phonons' mesh, the k-points and the Fermi surface's mesh stood for supercells of the following widths. At 15, 31 and 81 Å, the Fermi surface wasn't well resolved, and λ was 0.35. The run at 15, 31 and 112 Å gave this result. The phonons' own mesh wasn't refined. The phonons were calculated directly at none of the wavevectors that would double the primitive cell, so an instability there could be missed."]}, "run_times": {"this_property": ["r²SCAN single point, 2 runs (8 atoms): 11 s (5×5×5 k-mesh) and 31 s (640 k-points) on 4 vCPUs (Intel Xeon).", "r²SCAN relaxation (8 atoms, 250 k-points, 3 steps): 29 s on 4 vCPUs (Intel Xeon).", "r²SCAN DFPT electron–phonon coupling with its ground state, Boltzmann resistivity and Eliashberg equations, 2 runs (8 atoms, 6×6×6 k-mesh, 3×3×3 q-mesh): 12 min (16×16×16 fine k- and q-mesh) and 17 min (22×22×22 fine k- and q-mesh) on 60 vCPUs (Intel Xeon).", "Together these used 29 vCPU-hours."]}}